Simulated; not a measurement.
{"case": "S in place of Ge or Si at the interface of Si₀.₅Ge₀.₅ on Si(110)", "method": "The results below are calculated by density functional theory, and not measured. Each follows the name of its functional. The learned potential PET-MAD relaxed 234 starting structures. From its lowest and displacements of the best, r²SCAN in our DFT code (PAW, 500 eV, Gaussian smearing of 0.1 eV) relaxed 36 to 0.02 eV/Å on a shifted 3×3 k-mesh, and gave the listed sites' values on 7×7. The cell keeps the clean superlattice's size. HSE06, also in our DFT code, ran on the whole cell at r²SCAN's structures. Its value is its difference from r²SCAN on 2×2, added to r²SCAN's. Taking that on 2×2 with another shift instead moves the energies and shifts that are given by up to 0.02 eV. Band edges are the bulk crystal's in the same functional, placed in the cell by the potential at its atoms. A site has spin only where a moment is given, but HSE06 also allows it on the others that have no wide gap. Nothing has spin–orbit coupling.", "check_against_measurements": "Eight partition energies, of B, P and As between Si or Ge and SiGe and of Be and Zn at junctions on GaAs and InP, were compared with values worked out from measured concentrations, after scaling to the measured alloy where that differed. r²SCAN had the preferred side right in all eight and missed them by 0.05 eV (root mean square), and HSE06 by 0.07 eV, against 0.12 eV for guessing no preference. Arsenic was tested only against Ge, and the values on Si are means over two ordered alloys, of which that with 25% Ge gave P no preference. No measurement tested the segregation energies to the interface itself, the shifts, the offsets, any interstitial, any other dopant or host, or any other sort of junction.", "numerical_checks": "In 13 cases at such junctions, r²SCAN single points in VASP came within 0.02 eV of our DFT code's for one segregation energy each and any shift, and a finer k-mesh moved those by up to 0.02 eV. A longer search found no lower site for that energy. In eight more, with Li, Na, Cu, Br, Tl, Pb, Sc and Cd, r²SCAN in VASP came within 0.03 eV.", "limits": "This is one ordered interface at 0 K, with one dopant atom in each cell. It has no steps, dislocations, vacancies, clusters or second phases, which can dominate a real sample, and nothing tests whether so much of the dopant would dissolve.", "interface": "Calculated figures here are r²SCAN's, unless another method is named. The cell is a coherent (110) superlattice of 27 Å of Si and 28 Å of Si₀.₅Ge₀.₅, in the diamond structure, at r²SCAN's lattice constant of Si (a = 5.444 Å). The Si₀.₅Ge₀.₅ is compressed by 1.9% in the plane. The Si₀.₅Ge₀.₅ is an ordered stand-in for the random alloy, in which every atom has two Ge and two Si neighbours. The atoms and the period were relaxed in r²SCAN from the ideal lattice's sites. No intermixed or stepped interface was tried, and there are no dislocations.", "definitions": "The segregation energy is that of the cell with S on the lowest site found at the interface, less that with it on the lowest found in one side's interior, both in place of Ge or Si. It is negative where the dopant prefers the interface, which reaches from about 5.0 Å under the boundary to 3.9 Å over it. The boundary is the height at which Si, below, meets Si₀.₅Ge₀.₅. The energies in sites count from that lowest site at the interface. Every cell is neutral and has one dopant, so in an interior too the dopants form a sheet. Its carriers can pass to the other side, 1 to 2 nm away, so that reference isn't a bulk crystal's at a set Fermi level. The shift is the rise that the dopant gives to the bands of Si₀.₅Ge₀.₅ against those of Si, from the electrostatic potential at each side's deep atoms, followed along its slope to the boundary. Only one of the cell's two interfaces is doped. An offset is the edge of Si₀.₅Ge₀.₅ less that of Si. S was also tried as an interstitial, with DFT only where the potential put that near the lowest. Sites that replace different atoms are compared at the chemical potentials that the crystals Si and SiGe set.", "warnings": ["There is no value at a lower density, so how far the results are from a lone dopant's is untested.", "The alloy is one ordered arrangement. In r²SCAN two such alloys on Si departed from a steady trend with Ge by about 0.1 eV in the conduction offset and 0.06 eV in donors' energies, so smaller values needn't have a random alloy's sign."], "dopant_density_in_1e14_per_cm2": 1.19, "segregation_energy_eV": {"from the interior of Si": {"r2SCAN": -0.07, "HSE06": -0.1}, "from the interior of Si₀.₅Ge₀.₅": {"r2SCAN": 0.03, "HSE06": 0.04}}, "band_offset_shift_eV": {"r2SCAN": null, "HSE06": null}, "lowest_site_at_the_interface": {"relaxed_in": "r2SCAN", "place": "the first atomic layer of Si₀.₅Ge₀.₅", "sort": "in place of Ge", "height_over_the_boundary_A": 0.8, "neighbours": "2 Si at 2.32 to 2.33 Å and 2 Ge at 2.50 to 2.79 Å", "replaces_atom": 117, "moment_muB": {"r2SCAN": 0.3}}, "partition_energy_eV": {"inside Si₀.₅Ge₀.₅ less inside Si": {"r2SCAN": -0.1, "HSE06": -0.15}}, "band_offsets_eV": {"r2SCAN": {"clean": {"valence": 0.4, "conduction": -0.02}}, "HSE06": {"clean": {"valence": 0.43, "conduction": -0.05}}}, "over_all_sorts_of_site_in_r2SCAN": {"lowest_sort": {"at the interface": "as an interstitial", "inside Si": "in place of Si", "inside Si₀.₅Ge₀.₅": "as an interstitial"}, "segregation_energy_eV": {"from the interior of Si": -0.11, "from the interior of Si₀.₅Ge₀.₅": 0.0}, "band_offset_shift_eV": 0.05}, "sites": [{"relaxed_in": "r2SCAN", "place": "the interior of Si", "sort": "as an interstitial", "height_over_the_boundary_A": -15.4, "neighbours": "2 Si at 2.10 Å", "largest_move_of_another_atom_A": 0.6, "counts_as_the_interface": false, "energy_eV": {"r2SCAN": 0.15}}, {"relaxed_in": "r2SCAN", "place": "the interior of Si", "sort": "in place of Si", "height_over_the_boundary_A": -14.4, "neighbours": "4 Si at 2.45 to 2.46 Å", "replaces_atom": 49, "counts_as_the_interface": false, "energy_eV": {"r2SCAN": 0.07, "HSE06": 0.1}}, {"relaxed_in": "r2SCAN", "place": "the fifth atomic layer of Si", "sort": "in place of Si", "height_over_the_boundary_A": -8.7, "neighbours": "4 Si at 2.45 to 2.47 Å", "replaces_atom": 73, "counts_as_the_interface": false, "energy_eV": {"r2SCAN": 0.07}}, {"relaxed_in": "r2SCAN", "place": "the third atomic layer of Si", "sort": "in place of Si", "height_over_the_boundary_A": -4.8, "neighbours": "4 Si at 2.45 to 2.47 Å", "replaces_atom": 93, "counts_as_the_interface": true, "energy_eV": {"r2SCAN": 0.07}, "band_offset_shift_eV": {"r2SCAN": null}}, {"relaxed_in": "r2SCAN", "place": "the second atomic layer of Si", "sort": "in place of Si", "height_over_the_boundary_A": -2.9, "neighbours": "4 Si at 2.44 to 2.47 Å", "replaces_atom": 99, "counts_as_the_interface": true, "energy_eV": {"r2SCAN": 0.06}, "band_offset_shift_eV": {"r2SCAN": null}}, {"relaxed_in": "r2SCAN", "place": "the first atomic layer of Si", "sort": "in place of Si", "height_over_the_boundary_A": -1.0, "neighbours": "4 Si at 2.42 to 2.54 Å", "replaces_atom": 107, "counts_as_the_interface": true, "energy_eV": {"r2SCAN": 0.11}, "band_offset_shift_eV": {"r2SCAN": null}}, {"relaxed_in": "r2SCAN", "place": "the first atomic layer of Si₀.₅Ge₀.₅", "sort": "in place of Ge", "height_over_the_boundary_A": 0.8, "neighbours": "2 Si at 2.32 to 2.33 Å and 2 Ge at 2.50 to 2.79 Å", "replaces_atom": 117, "moment_muB": {"r2SCAN": 0.3}, "counts_as_the_interface": true, "energy_eV": {"r2SCAN": 0.0, "HSE06": 0.0}, "band_offset_shift_eV": {"r2SCAN": null, "HSE06": null}}, {"relaxed_in": "r2SCAN", "place": "the interface", "sort": "as an interstitial", "height_over_the_boundary_A": 2.4, "neighbours": "2 Si at 2.09 Å", "largest_move_of_another_atom_A": 0.6, "counts_as_the_interface": true, "energy_eV": {"r2SCAN": -0.04, "HSE06": -0.28}, "band_offset_shift_eV": {"r2SCAN": 0.05, "HSE06": 0.06}}, {"relaxed_in": "r2SCAN", "place": "the second atomic layer of Si₀.₅Ge₀.₅", "sort": "in place of Ge", "height_over_the_boundary_A": 3.1, "neighbours": "2 Si at 2.34 to 2.36 Å and 2 Ge at 2.50 to 2.71 Å", "replaces_atom": 125, "counts_as_the_interface": true, "energy_eV": {"r2SCAN": 0.02, "HSE06": 0.02}, "band_offset_shift_eV": {"r2SCAN": null, "HSE06": null}}, {"relaxed_in": "r2SCAN", "place": "the interior of Si₀.₅Ge₀.₅", "sort": "in place of Ge", "height_over_the_boundary_A": 12.7, "neighbours": "2 Si at 2.34 Å and 2 Ge at 2.48 to 2.73 Å", "replaces_atom": 163, "counts_as_the_interface": false, "energy_eV": {"r2SCAN": -0.03, "HSE06": -0.04}}, {"relaxed_in": "r2SCAN", "place": "the interior of Si₀.₅Ge₀.₅", "sort": "in place of Si", "height_over_the_boundary_A": 13.2, "neighbours": "2 Si at 2.26 to 2.27 Å and 1 Ge at 2.47 Å", "replaces_atom": 161, "counts_as_the_interface": false, "energy_eV": {"r2SCAN": 0.1}}, {"relaxed_in": "r2SCAN", "place": "the interior of Si₀.₅Ge₀.₅", "sort": "as an interstitial", "height_over_the_boundary_A": 13.9, "neighbours": "2 Si at 2.09 Å", "largest_move_of_another_atom_A": 0.6, "counts_as_the_interface": false, "energy_eV": {"r2SCAN": -0.04}}, {"relaxed_in": "r2SCAN", "place": "the interior of Si₀.₅Ge₀.₅", "sort": "as an interstitial", "height_over_the_boundary_A": 14.3, "neighbours": "2 Si at 2.09 to 2.10 Å", "largest_move_of_another_atom_A": 0.6, "counts_as_the_interface": false, "energy_eV": {"r2SCAN": -0.04}}], "change_in_an_electrons_potential_energy": {"about": "In r²SCAN, with the dopant on that lowest site: the median over the other atoms in slices of 4 Å, against the deep atoms of Si.", "height_over_the_boundary_A": [-25, -21, -17, -13, -10, -6, -2, 2, 6, 10, 14, 18, 22, 26], "eV": [0.03, 0.03, 0.02, 0.01, -0.02, -0.08, -0.19, -0.24, -0.09, -0.02, 0.0, 0.02, 0.03, 0.03]}, "why_null": ["For r²SCAN's shift, HSE06's shift and a shift in sites: the doped cell has a partly filled band or bent bands, so that the shift depends on where it's read."], "structures": {"about": "Cartesian positions in Å, both relaxed in r²SCAN. The doped one has the lowest site at the interface, and began from PET-MAD's relaxed structure. Atoms count from 1.", "cell": [[9.4299, 0.0, 0.0], [3.1433, 8.8906, 0.0], [0.0, 0.0, 54.6687]], "boundary_z": 26.69, "clean": ["Si -0.005 0.027 0.717", "Si 6.281 4.472 0.716", "Si 7.075 6.684 0.699", "Si 0.789 2.239 0.699", "Si 7.074 -0.026 0.715", "Si 3.931 4.419 0.716", "Si 3.139 2.206 0.699", "Si 9.425 6.651 0.699", "Si 3.927 7.781 2.624", "Si 7.071 3.336 2.623", "Si 6.283 7.784 2.625", "Si 9.427 3.339 2.625", "Si 6.286 1.110 2.623", "Si 3.143 5.555 2.623", "Si 3.930 1.107 2.626", "Si 10.217 5.553 2.626", "Si 3.141 2.226 4.546", "Si 9.428 6.671 4.546", "Si 7.071 6.665 4.545", "Si 0.784 2.220 4.545", "Si 7.072 0.003 4.551", "Si 3.928 4.448 4.551", "Si -0.001 -0.003 4.551", "Si 6.285 4.442 4.551", "Si 3.927 1.112 6.471", "Si 10.214 5.557 6.471", "Si 6.286 7.778 6.470", "Si 9.429 3.333 6.471", "Si 3.928 7.778 6.476", "Si 7.072 3.333 6.476", "Si 6.284 1.112 6.475", "Si 3.141 5.557 6.475", "Si -0.002 0.000 8.399", "Si 6.285 4.446 8.399", "Si 7.071 6.668 8.397", "Si 0.784 2.223 8.398", "Si 7.070 -0.001 8.399", "Si 3.927 4.445 8.399", "Si 3.141 2.222 8.397", "Si 9.428 6.667 8.398", "Si 3.927 7.779 10.324", "Si 7.070 3.335 10.324", "Si 6.284 7.779 10.323", "Si 9.428 3.334 10.323", "Si 6.285 1.111 10.324", "Si 3.142 5.556 10.324", "Si 3.927 1.111 10.323", "Si 10.214 5.556 10.323", "Si 3.141 2.222 12.249", "Si 9.427 6.668 12.248", "Si 7.070 6.668 12.249", "Si 0.783 2.223 12.249", "Si 7.070 0.000 12.249", "Si 3.926 4.445 12.250", "Si -0.002 0.000 12.249", "Si 6.284 4.445 12.250", "Si 3.927 1.112 14.175", "Si 10.213 5.557 14.175", "Si 6.284 7.780 14.175", "Si 9.428 3.334 14.175", "Si 3.927 7.779 14.174", "Si 7.070 3.334 14.174", "Si 6.285 1.111 14.174", "Si 3.141 5.557 14.175", "Si -0.002 0.000 16.099", "Si 6.284 4.445 16.099", "Si 7.070 6.668 16.100", "Si 0.784 2.223 16.100", "Si 7.071 0.000 16.099", "Si 3.927 4.446 16.100", "Si 3.141 2.223 16.100", "Si 9.428 6.668 16.100", "Si 3.928 7.780 18.024", "Si 7.071 3.335 18.024", "Si 6.285 7.779 18.025", "Si 9.429 3.334 18.026", "Si 6.284 1.112 18.024", "Si 3.141 5.557 18.025", "Si 3.927 1.112 18.025", "Si 10.214 5.557 18.026", "Si 3.142 2.222 19.952", "Si 9.428 6.667 19.952", "Si 7.070 6.670 19.952", "Si 0.784 2.225 19.953", "Si 7.071 -0.001 19.948", "Si 3.928 4.444 19.948", "Si -0.002 0.002 19.948", "Si 6.285 4.447 19.947", "Si 3.931 1.111 21.878", "Si 10.218 5.557 21.878", "Si 6.282 7.781 21.878", "Si 9.425 3.336 21.878", "Si 3.924 7.781 21.872", "Si 7.068 3.335 21.872", "Si 6.287 1.111 21.872", "Si 3.145 5.556 21.871", "Si -0.001 0.000 23.800", "Si 6.286 4.444 23.800", "Si 7.075 6.664 23.797", "Si 0.789 2.219 23.797", "Si 7.069 0.002 23.800", "Si 3.926 4.448 23.799", "Si 3.139 2.228 23.797", "Si 9.426 6.672 23.798", "Si 3.951 7.768 25.707", "Si 7.095 3.322 25.707", "Si 6.302 7.777 25.722", "Si 9.446 3.332 25.723", "Si 6.261 1.124 25.707", "Si 3.118 5.570 25.707", "Si 3.910 1.114 25.724", "Si 10.197 5.559 25.725", "Si 3.135 2.179 27.680", "Si 9.421 6.624 27.680", "Si 7.078 6.714 27.679", "Si 0.792 2.268 27.680", "Ge 7.046 -0.019 27.652", "Ge 3.903 4.426 27.652", "Ge 0.027 0.020 27.653", "Ge 6.314 4.465 27.653", "Si 3.910 1.106 29.634", "Si 10.197 5.550 29.634", "Si 6.304 7.786 29.634", "Si 9.448 3.340 29.634", "Ge 3.934 7.807 29.676", "Ge 7.077 3.361 29.676", "Ge 6.281 1.085 29.675", "Ge 3.138 5.530 29.675", "Si -0.010 -0.020 31.660", "Si 6.276 4.426 31.659", "Ge 7.048 6.665 31.608", "Ge 0.762 2.220 31.610", "Si 7.082 0.020 31.659", "Si 3.939 4.466 31.659", "Ge 3.168 2.227 31.609", "Ge 9.454 6.671 31.609", "Si 3.911 7.775 33.597", "Si 7.055 3.330 33.596", "Ge 6.280 7.756 33.635", "Ge 9.424 3.311 33.637", "Si 6.305 1.117 33.596", "Si 3.161 5.562 33.596", "Ge 3.936 1.135 33.636", "Ge 10.222 5.581 33.636", "Si 3.133 2.206 35.616", "Si 9.420 6.652 35.617", "Si 7.083 6.686 35.616", "Si 0.796 2.240 35.617", "Ge 7.048 0.000 35.573", "Ge 3.906 4.445 35.572", "Ge 0.024 0.000 35.573", "Ge 6.311 4.446 35.573", "Si 3.911 1.108 37.553", "Si 10.198 5.553 37.553", "Si 6.305 7.785 37.554", "Si 9.449 3.340 37.554", "Ge 3.936 7.802 37.600", "Ge 7.080 3.358 37.599", "Ge 6.280 1.089 37.600", "Ge 3.137 5.533 37.599", "Si -0.010 -0.015 39.578", "Si 6.277 4.431 39.577", "Ge 7.048 6.670 39.532", "Ge 0.762 2.225 39.533", "Si 7.083 0.016 39.578", "Si 3.940 4.462 39.578", "Ge 3.167 2.223 39.532", "Ge 9.453 6.668 39.531", "Si 3.911 7.776 41.514", "Si 7.054 3.331 41.514", "Ge 6.280 7.758 41.561", "Ge 9.423 3.313 41.561", "Si 6.305 1.116 41.515", "Si 3.162 5.562 41.514", "Ge 3.937 1.135 41.560", "Ge 10.223 5.581 41.559", "Si 3.133 2.208 43.538", "Si 9.419 6.652 43.538", "Si 7.083 6.684 43.539", "Si 0.796 2.239 43.538", "Ge 7.048 0.001 43.494", "Ge 3.905 4.447 43.493", "Ge 0.024 0.000 43.492", "Ge 6.310 4.445 43.492", "Si 3.909 1.107 45.475", "Si 10.197 5.552 45.475", "Si 6.306 7.783 45.476", "Si 9.450 3.338 45.477", "Ge 3.938 7.803 45.519", "Ge 7.081 3.358 45.519", "Ge 6.278 1.091 45.519", "Ge 3.135 5.535 45.519", "Si -0.011 -0.015 47.496", "Si 6.276 4.430 47.496", "Ge 7.049 6.669 47.456", "Ge 0.761 2.224 47.457", "Si 7.082 0.015 47.495", "Si 3.939 4.460 47.495", "Ge 3.167 2.221 47.456", "Ge 9.455 6.666 47.455", "Si 3.907 7.776 49.432", "Si 7.051 3.331 49.432", "Ge 6.276 7.758 49.482", "Ge 9.419 3.314 49.483", "Si 6.309 1.114 49.433", "Si 3.166 5.559 49.433", "Ge 3.941 1.134 49.483", "Ge 10.228 5.580 49.483", "Si 3.131 2.207 51.458", "Si 9.417 6.652 51.458", "Si 7.083 6.683 51.457", "Si 0.797 2.238 51.458", "Ge 7.046 0.003 51.416", "Ge 3.902 4.449 51.417", "Ge 0.027 -0.004 51.415", "Ge 6.313 4.441 51.415", "Si 3.885 1.119 53.412", "Si 10.172 5.564 53.412", "Si 6.331 7.771 53.412", "Si 9.474 3.326 53.412", "Ge 3.956 7.799 53.439", "Ge 7.099 3.354 53.439", "Ge 6.260 1.093 53.438", "Ge 3.116 5.539 53.439"], "doped": ["Si -0.014 0.017 0.684", "Si 6.273 4.463 0.684", "Si 7.066 6.675 0.666", "Si 0.779 2.230 0.666", "Si 7.066 -0.036 0.683", "Si 3.923 4.410 0.683", "Si 3.129 2.197 0.667", "Si 9.416 6.642 0.667", "Si 3.920 7.769 2.589", "Si 7.063 3.324 2.589", "Si 6.275 7.773 2.592", "Si 9.418 3.327 2.592", "Si 6.278 1.099 2.590", "Si 3.134 5.544 2.590", "Si 3.922 1.095 2.591", "Si 10.209 5.541 2.591", "Si 3.135 2.212 4.511", "Si 9.422 6.658 4.510", "Si 7.064 6.651 4.510", "Si 0.778 2.206 4.510", "Si 7.065 -0.011 4.515", "Si 3.921 4.434 4.515", "Si -0.009 -0.016 4.516", "Si 6.278 4.429 4.516", "Si 3.921 1.096 6.434", "Si 10.208 5.541 6.433", "Si 6.280 7.763 6.434", "Si 9.423 3.318 6.434", "Si 3.923 7.763 6.438", "Si 7.066 3.317 6.438", "Si 6.279 1.096 6.439", "Si 3.135 5.541 6.439", "Si -0.006 -0.017 8.361", "Si 6.280 4.428 8.361", "Si 7.067 6.650 8.358", "Si 0.780 2.205 8.358", "Si 7.066 -0.019 8.359", "Si 3.923 4.426 8.360", "Si 3.137 2.204 8.359", "Si 9.424 6.650 8.359", "Si 3.924 7.759 10.283", "Si 7.067 3.314 10.283", "Si 6.281 7.759 10.283", "Si 9.425 3.314 10.283", "Si 6.281 1.091 10.283", "Si 3.138 5.536 10.284", "Si 3.924 1.091 10.283", "Si 10.211 5.536 10.282", "Si 3.139 2.200 12.207", "Si 9.426 6.646 12.206", "Si 7.069 6.645 12.206", "Si 0.782 2.200 12.206", "Si 7.068 -0.023 12.204", "Si 3.925 4.422 12.206", "Si -0.004 -0.022 12.206", "Si 6.282 4.423 12.208", "Si 3.926 1.086 14.130", "Si 10.213 5.531 14.128", "Si 6.283 7.755 14.131", "Si 9.427 3.309 14.131", "Si 3.926 7.754 14.128", "Si 7.070 3.309 14.130", "Si 6.283 1.087 14.128", "Si 3.140 5.532 14.130", "Si -0.002 -0.027 16.051", "Si 6.285 4.419 16.055", "Si 7.071 6.641 16.053", "Si 0.784 2.195 16.053", "Si 7.070 -0.027 16.048", "Si 3.928 4.417 16.053", "Si 3.141 2.196 16.055", "Si 9.428 6.641 16.051", "Si 3.929 7.748 17.972", "Si 7.072 3.305 17.977", "Si 6.286 7.751 17.978", "Si 9.429 3.305 17.977", "Si 6.284 1.084 17.970", "Si 3.143 5.526 17.977", "Si 3.928 1.082 17.979", "Si 10.215 5.527 17.973", "Si 3.143 2.190 19.906", "Si 9.430 6.637 19.895", "Si 7.073 6.637 19.901", "Si 0.786 2.191 19.901", "Si 7.073 -0.032 19.886", "Si 3.931 4.412 19.899", "Si -0.001 -0.030 19.891", "Si 6.288 4.416 19.902", "Si 3.931 1.073 21.831", "Si 10.220 5.520 21.814", "Si 6.284 7.741 21.828", "Si 9.433 3.301 21.827", "Si 3.929 7.748 21.811", "Si 7.075 3.303 21.826", "Si 6.284 1.086 21.804", "Si 3.147 5.525 21.821", "Si 0.002 -0.021 23.727", "Si 6.286 4.390 23.764", "Si 7.070 6.622 23.751", "Si 0.800 2.195 23.752", "Si 7.078 -0.042 23.708", "Si 3.929 4.415 23.749", "Si 3.160 2.192 23.757", "Si 9.422 6.640 23.722", "Si 3.936 7.734 25.620", "Si 7.102 3.277 25.686", "Si 6.285 7.755 25.668", "Si 9.446 3.327 25.669", "Si 6.265 1.072 25.589", "Si 3.116 5.540 25.651", "Si 3.915 1.078 25.699", "Si 10.201 5.554 25.650", "Si 3.124 2.158 27.644", "Si 9.406 6.622 27.581", "Si 7.065 6.735 27.634", "Si 0.769 2.297 27.638", "S 7.046 -0.083 27.439", "Ge 3.896 4.421 27.608", "Ge 0.108 0.010 27.578", "Ge 6.325 4.459 27.615", "Si 3.882 1.113 29.609", "Si 10.189 5.617 29.579", "Si 6.275 7.799 29.588", "Si 9.438 3.390 29.585", "Ge 3.889 7.809 29.655", "Ge 7.073 3.386 29.651", "Ge 6.228 1.148 29.801", "Ge 3.125 5.525 29.635", "Si -0.031 0.011 31.636", "Si 6.259 4.440 31.632", "Ge 7.020 6.685 31.578", "Ge 0.740 2.257 31.573", "Si 7.069 0.032 31.690", "Si 3.924 4.475 31.627", "Ge 3.150 2.238 31.583", "Ge 9.433 6.692 31.578", "Si 3.893 7.794 33.567", "Si 7.032 3.344 33.571", "Ge 6.261 7.773 33.614", "Ge 9.399 3.327 33.614", "Si 6.287 1.131 33.606", "Si 3.143 5.579 33.561", "Ge 3.920 1.150 33.613", "Ge 10.202 5.594 33.606", "Si 3.113 2.221 35.590", "Si 9.402 6.663 35.592", "Si 7.065 6.697 35.591", "Si 0.777 2.251 35.590", "Ge 7.026 0.013 35.578", "Ge 3.883 4.462 35.544", "Ge 0.003 0.012 35.549", "Ge 6.289 4.460 35.548", "Si 3.891 1.120 37.529", "Si 10.178 5.562 37.527", "Si 6.289 7.795 37.528", "Si 9.430 3.348 37.528", "Ge 3.920 7.813 37.574", "Ge 7.061 3.367 37.574", "Ge 6.259 1.100 37.598", "Ge 3.116 5.546 37.574", "Si -0.027 -0.008 39.553", "Si 6.259 4.439 39.552", "Ge 7.031 6.678 39.508", "Ge 0.742 2.231 39.508", "Si 7.066 0.024 39.567", "Si 3.922 4.470 39.550", "Ge 3.148 2.232 39.508", "Ge 9.436 6.676 39.508", "Si 3.894 7.781 41.489", "Si 7.036 3.337 41.489", "Ge 6.262 7.764 41.535", "Ge 9.404 3.318 41.535", "Si 6.289 1.122 41.499", "Si 3.146 5.567 41.488", "Ge 3.920 1.141 41.534", "Ge 10.207 5.585 41.533", "Si 3.116 2.211 43.512", "Si 9.404 6.655 43.512", "Si 7.067 6.689 43.512", "Si 0.780 2.243 43.511", "Ge 7.032 0.004 43.473", "Ge 3.889 4.450 43.466", "Ge 0.007 0.004 43.467", "Ge 6.294 4.451 43.467", "Si 3.894 1.110 45.449", "Si 10.180 5.555 45.449", "Si 6.292 7.786 45.450", "Si 9.435 3.340 45.450", "Ge 3.923 7.803 45.491", "Ge 7.066 3.358 45.491", "Ge 6.262 1.092 45.496", "Ge 3.119 5.537 45.492", "Si -0.025 -0.016 47.467", "Si 6.262 4.430 47.467", "Ge 7.034 6.669 47.428", "Ge 0.747 2.223 47.428", "Si 7.069 0.016 47.469", "Si 3.926 4.461 47.466", "Ge 3.153 2.222 47.429", "Ge 9.440 6.667 47.429", "Si 3.893 7.774 49.403", "Si 7.036 3.329 49.403", "Ge 6.261 7.756 49.454", "Ge 9.404 3.310 49.454", "Si 6.296 1.112 49.406", "Si 3.153 5.557 49.404", "Ge 3.928 1.130 49.453", "Ge 10.214 5.575 49.453", "Si 3.119 2.202 51.428", "Si 9.406 6.648 51.428", "Si 7.072 6.679 51.427", "Si 0.785 2.234 51.427", "Ge 7.033 -0.001 51.387", "Ge 3.890 4.444 51.386", "Ge 0.014 -0.008 51.387", "Ge 6.301 4.438 51.387", "Si 3.873 1.112 53.381", "Si 10.160 5.557 53.380", "Si 6.320 7.765 53.381", "Si 9.463 3.320 53.381", "Ge 3.945 7.791 53.407", "Ge 7.088 3.346 53.407", "Ge 6.248 1.086 53.409", "Ge 3.105 5.531 53.408"]}, "run_times": ["r²SCAN relaxation in our DFT code, 41 runs (224 to 225 atoms): 163 to 946 s each on 16 vCPUs (AMD EPYC, Intel Xeon).", "search of the dopant's sites with the learned potential PET-MAD (224 atoms): 549 s on 16 vCPUs (Intel Xeon).", "r²SCAN single point in our DFT code, 14 runs (2 to 225 atoms): 4 to 391 s each on 16 vCPUs (AMD EPYC).", "r²SCAN single point in our DFT code, 26 runs (224 to 225 atoms): 213 to 428 s each on 32 vCPUs (AMD EPYC).", "r²SCAN relaxation in our DFT code (224 atoms): 809 s on 32 vCPUs (AMD EPYC).", "r²SCAN single point in our DFT code (224 atoms): 1,690 s on 60 vCPUs (Intel Xeon).", "HSE06 single point in our DFT code, 2 runs (224 atoms): 135 to 165 s each on 32 vCPUs (AMD EPYC).", "run in our DFT code that needed a larger machine (224 atoms): 1,629 s on 60 vCPUs (Intel Xeon).", "HSE06 single point in our DFT code, 10 runs (224 to 225 atoms): 199 to 1,613 s each on 60 vCPUs (AMD EPYC, Intel Xeon).", "HSE06 single point in our DFT code, 2 runs (2 to 8 atoms): 7 to 15 s each on 16 vCPUs (AMD EPYC).", "r²SCAN band edges of a bulk crystal in our DFT code, 4 runs (2 to 8 atoms): 4 to 18 s each on 16 vCPUs (AMD EPYC).", "HSE06 band edges of a bulk crystal in our DFT code, 2 runs (2 to 8 atoms): 6 to 24 s each on 16 vCPUs (AMD EPYC)."]}